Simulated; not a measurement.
{"formula": "YCu4Al8", "space_group": "I4/mmm", "property": "Raman spectrum", "method": {"name": "harmonic modes at Γ, from force constants by perturbation theory in r²SCAN", "program": "The DFT code, with our own scripts for the modes and their symmetries", "known_error": "In our tests on 8 metals, half of 23 measured Raman lines were met within 2.1%, but three were 13 to 15% off."}, "notes": ["The lines' areas aren't calculated.", "The k-points can move a metal's low modes far: in our tests a denser mesh raised one by half in one metal, and made a large imaginary one real in another."], "caution": "Some of these results are doubtful; see the notes after them.", "values": {"lines_allowed_by_symmetry": 8, "strongest_line_cm-1": null, "strongest_line_percent_of_area": null, "strongest_line_efficiency_1e-9_per_cm_per_sr": null, "total_efficiency_1e-9_per_cm_per_sr": null, "lines": [{"frequency_cm-1": 161, "symmetry": "Eg", "kinetic_energy_and_motion": "Al 100%"}, {"frequency_cm-1": 178, "symmetry": "B1g", "kinetic_energy_and_motion": "Al 100%"}, {"frequency_cm-1": 252, "symmetry": "B2g", "kinetic_energy_and_motion": "Al 100%"}, {"frequency_cm-1": 304, "symmetry": "A1g", "kinetic_energy_and_motion": "Al 100%"}, {"frequency_cm-1": 312, "symmetry": "Eg", "kinetic_energy_and_motion": "Al 100%"}, {"frequency_cm-1": 344, "symmetry": "B1g", "kinetic_energy_and_motion": "Al 100%"}, {"frequency_cm-1": 356, "symmetry": "A1g", "kinetic_energy_and_motion": "Al 100%"}, {"frequency_cm-1": 388, "symmetry": "B2g", "kinetic_energy_and_motion": "Al 100%"}], "optical_modes_by_where_symmetry_allows_them": {"Raman": "2A1g + 2B1g + 2B2g + 2Eg", "infrared": "4A2u + 7Eu", "neither Raman nor infrared": "A1u + 2A2g + 2B1u + 3B2u"}}, "structure": {"cell": {"a": 8.743, "c": 5.094}, "sites": [["Y", "2a", 0, 0, 0], ["Cu", "8f", 0.25, 0.25, 0.25], ["Al", "8i", 0.3484, 0, 0], ["Al", "8j", 0.2806, 0.5, 0]], "relaxed_in": "r²SCAN", "starting_structure": "a calculated one from the Materials Project"}, "ground_state": {"method": "r²SCAN", "program": "dft", "energy_above_hull_meV_per_atom": 0, "magnetic_order": "none"}, "notes_on_the_results": {"notes": ["In r²SCAN the crystal has no gap, so any laser would be in resonance.", "A separate calculation of its harmonic spectrum, by frozen waves, found no imaginary mode at its own wavevectors."]}, "run_times": {"this_property": ["r²SCAN DFPT Γ-point phonons with their ground state (13 atoms, 500 k-points): 8.9 min on 16 vCPUs (AMD EPYC)."]}}